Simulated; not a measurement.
{"formula": "Gd4Ga2O9", "space_group": "P2_1/c", "property": "infrared spectrum", "method": {"name": "r²SCAN, from the harmonic vibrations at Γ and the Born charges, with those charges from Berry phases, and with the electronic permittivity in HSE06", "program": "dft", "known_error": "In our tests of r²SCAN on 200 measured infrared and Raman lines of 41 crystals, half of the frequencies were within 1.6% and nine in ten within 7%, soft ones worst, but no intensity was compared with a measurement; none of those tests was on a magnet."}, "notes": ["By symmetry, the optical modes are 45Ag + 45Bg, seen in Raman spectra alone; and 44Au + 43Bu, seen in infrared spectra alone.", "Only a few kinds of bond are examined in naming a mode's motion, so it may also stretch others.", "The lines are at their harmonic, transverse frequencies. Stability away from Γ wasn't calculated. Intensities are areas, averaged over directions and for a mole of the formula as it's written. A relative one has the largest as 100, and is null where symmetry forbids the line. Brackets give the direction of the field that is absorbed. Only the main shares of the kinetic energy are given.", "The remaining notes are on the crystal's structure and ground state.", "The gap in r²SCAN is typically 20 to 30% too narrow, by our tests.", "r²SCAN can choose the wrong magnetic order, or give one to a crystal that really has none."], "caution": "Some of these results are doubtful; see the notes after them.", "structure": {"cell": {"a": 7.505, "b": 10.684, "c": 11.408, "beta": 108.21}, "sites": [["Gd", "4e", 0.0839, 0.1156, 0.4093], ["Gd", "4e", 0.235, 0.6141, 0.7175], ["Gd", "4e", 0.2756, 0.0953, 0.8021], ["Gd", "4e", 0.4083, 0.631, 0.0593], ["Ga", "4e", 0.0851, 0.6777, 0.3877], ["Ga", "4e", 0.4488, 0.1725, 0.122], ["O", "4e", 0.0226, 0.5221, 0.3224], ["O", "4e", 0.0342, 0.2285, 0.7487], ["O", "4e", 0.1153, 0.7378, 0.5422], ["O", "4e", 0.189, 0.0044, 0.6048], ["O", "4e", 0.317, 0.2365, 0.9726], ["O", "4e", 0.32, 0.7314, 0.3848], ["O", "4e", 0.335, 0.0016, 0.3923], ["O", "4e", 0.4326, 0.0052, 0.142], ["O", "4e", 0.4773, 0.2417, 0.7675]], "relaxed_in": "r²SCAN", "starting_structure": "a calculated one from the Materials Project"}, "values": {"infrared_active_lines": 87, "strongest_line_cm-1": 298, "its_intensity_km_per_mol": 1026, "total_intensity_km_per_mol": 10947, "highest_polar_longitudinal_frequency_cm-1": 794, "lines": [{"frequency_cm-1": 59, "symmetry": "Ag", "relative_intensity": null, "raman_active": true, "kinetic_energy": "Gd 63%, Ga 27%"}, {"frequency_cm-1": 68, "symmetry": "Au (∥ b)", "relative_intensity": 0, "raman_active": false, "kinetic_energy": "Gd 91%"}, {"frequency_cm-1": 68, "symmetry": "Bg", "relative_intensity": null, "raman_active": true, "kinetic_energy": "Gd 80%"}, {"frequency_cm-1": 69, "symmetry": "Ag", "relative_intensity": null, "raman_active": true, "kinetic_energy": "Gd 78%"}, {"frequency_cm-1": 70, "symmetry": "Bg", "relative_intensity": null, "raman_active": true, "kinetic_energy": "Gd 81%"}, {"frequency_cm-1": 75, "symmetry": "Au (∥ b)", "relative_intensity": 0, "raman_active": false, "kinetic_energy": "Gd 91%"}, {"frequency_cm-1": 79, "symmetry": "Ag", "relative_intensity": null, "raman_active": true, "kinetic_energy": "Gd 82%"}, {"frequency_cm-1": 81, "symmetry": "Bu (⊥ b)", "relative_intensity": 1, "raman_active": false, "kinetic_energy": "Gd 91%"}, {"frequency_cm-1": 83, "symmetry": "Au (∥ b)", "relative_intensity": 0, "raman_active": false, "kinetic_energy": "Gd 89%"}, {"frequency_cm-1": 84, "symmetry": "Ag", "relative_intensity": null, "raman_active": true, "kinetic_energy": "Gd 82%"}, {"frequency_cm-1": 87, "symmetry": "Ag", "relative_intensity": null, "raman_active": true, "kinetic_energy": "Gd 88%"}, {"frequency_cm-1": 88, "symmetry": "Bg", "relative_intensity": null, "raman_active": true, "kinetic_energy": "Gd 90%"}, {"frequency_cm-1": 88, "symmetry": "Au (∥ b)", "relative_intensity": 0, "raman_active": false, "kinetic_energy": "Gd 92%"}, {"frequency_cm-1": 91, "symmetry": "Bu (⊥ b)", "relative_intensity": 0, "raman_active": false, "kinetic_energy": "Gd 91%"}, {"frequency_cm-1": 92, "symmetry": "Au (∥ b)", "relative_intensity": 0, "raman_active": false, "kinetic_energy": "Gd 88%"}, {"frequency_cm-1": 94, "symmetry": "Ag", "relative_intensity": null, "raman_active": true, "kinetic_energy": "Gd 86%"}, {"frequency_cm-1": 97, "symmetry": "Bg", "relative_intensity": null, "raman_active": true, "kinetic_energy": "Gd 89%"}, {"frequency_cm-1": 98, "symmetry": "Ag", "relative_intensity": null, "raman_active": true, "kinetic_energy": "Gd 91%"}, {"frequency_cm-1": 98, "symmetry": "Bu (⊥ b)", "relative_intensity": 5, "raman_active": false, "kinetic_energy": "Gd 82%"}, {"frequency_cm-1": 99, "symmetry": "Bu (⊥ b)", "relative_intensity": 3, "raman_active": false, "kinetic_energy": "Gd 86%"}, {"frequency_cm-1": 101, "symmetry": "Bg", "relative_intensity": null, "raman_active": true, "kinetic_energy": "Gd 90%"}, {"frequency_cm-1": 101, "symmetry": "Au (∥ b)", "relative_intensity": 0, "raman_active": false, "kinetic_energy": "Gd 87%"}, {"frequency_cm-1": 106, "symmetry": "Bu (⊥ b)", "relative_intensity": 0, "raman_active": false, "kinetic_energy": "Gd 89%"}, {"frequency_cm-1": 110, "symmetry": "Ag", "relative_intensity": null, "raman_active": true, "kinetic_energy": "Gd 71%, Ga 18%"}, {"frequency_cm-1": 112, "symmetry": "Bg", "relative_intensity": null, "raman_active": true, "kinetic_energy": "Gd 81%"}, {"frequency_cm-1": 113, "symmetry": "Au (∥ b)", "relative_intensity": 0, "raman_active": false, "kinetic_energy": "Gd 63%, O 19%, Ga 18%"}, {"frequency_cm-1": 117, "symmetry": "Bu (⊥ b)", "relative_intensity": 2, "raman_active": false, "kinetic_energy": "Gd 82%"}, {"frequency_cm-1": 118, "symmetry": "Ag", "relative_intensity": null, "raman_active": true, "kinetic_energy": "Gd 63%, Ga 26%"}, {"frequency_cm-1": 119, "symmetry": "Bg", "relative_intensity": null, "raman_active": true, "kinetic_energy": "Gd 94%"}, {"frequency_cm-1": 121, "symmetry": "Au (∥ b)", "relative_intensity": 0, "raman_active": false, "kinetic_energy": "Gd 91%"}, {"frequency_cm-1": 123, "symmetry": "Bu (⊥ b)", "relative_intensity": 10, "raman_active": false, "kinetic_energy": "Gd 72%, Ga 18%"}, {"frequency_cm-1": 131, "symmetry": "Bu (⊥ b)", "relative_intensity": 14, "raman_active": false, "kinetic_energy": "Gd 55%, Ga 30%, O 15%"}, {"frequency_cm-1": 132, "symmetry": "Ag", "relative_intensity": null, "raman_active": true, "kinetic_energy": "Gd 66%, Ga 19%, O 15%"}, {"frequency_cm-1": 132, "symmetry": "Au (∥ b)", "relative_intensity": 0, "raman_active": false, "kinetic_energy": "Ga 56%, Gd 23%, O 22%", "motion": "shifts Ga₂O₇ groups"}, {"frequency_cm-1": 133, "symmetry": "Bg", "relative_intensity": null, "raman_active": true, "kinetic_energy": "Gd 68%, Ga 20%"}, {"frequency_cm-1": 135, "symmetry": "Au (∥ b)", "relative_intensity": 0, "raman_active": false, "kinetic_energy": "O 48%, Ga 27%, Gd 25%"}, {"frequency_cm-1": 135, "symmetry": "Bg", "relative_intensity": null, "raman_active": true, "kinetic_energy": "Gd 62%, Ga 22%, O 16%"}, {"frequency_cm-1": 136, "symmetry": "Au (∥ b)", "relative_intensity": 0, "raman_active": false, "kinetic_energy": "Gd 44%, O 28%, Ga 28%"}, {"frequency_cm-1": 140, "symmetry": "Ag", "relative_intensity": null, "raman_active": true, "kinetic_energy": "O 40%, Ga 36%, Gd 24%"}, {"frequency_cm-1": 140, "symmetry": "Bg", "relative_intensity": null, "raman_active": true, "kinetic_energy": "Ga 37%, Gd 36%, O 26%"}, {"frequency_cm-1": 144, "symmetry": "Bu (⊥ b)", "relative_intensity": 3, "raman_active": false, "kinetic_energy": "Ga 41%, Gd 33%, O 26%"}, {"frequency_cm-1": 146, "symmetry": "Bg", "relative_intensity": null, "raman_active": true, "kinetic_energy": "Gd 69%, O 16%, Ga 15%"}, {"frequency_cm-1": 148, "symmetry": "Bg", "relative_intensity": null, "raman_active": true, "kinetic_energy": "Gd 54%, Ga 25%, O 21%"}, {"frequency_cm-1": 150, "symmetry": "Ag", "relative_intensity": null, "raman_active": true, "kinetic_energy": "Gd 51%, O 29%, Ga 20%"}, {"frequency_cm-1": 154, "symmetry": "Bu (⊥ b)", "relative_intensity": 0, "raman_active": false, "kinetic_energy": "Gd 58%, O 30%"}, {"frequency_cm-1": 158, "symmetry": "Bg", "relative_intensity": null, "raman_active": true, "kinetic_energy": "Gd 54%, O 36%"}, {"frequency_cm-1": 161, "symmetry": "Bu (⊥ b)", "relative_intensity": 2, "raman_active": false, "kinetic_energy": "Gd 63%, O 32%"}, {"frequency_cm-1": 162, "symmetry": "Au (∥ b)", "relative_intensity": 0, "raman_active": false, "kinetic_energy": "Gd 49%, Ga 34%, O 17%"}, {"frequency_cm-1": 165, "symmetry": "Ag", "relative_intensity": null, "raman_active": true, "kinetic_energy": "Gd 41%, Ga 36%, O 23%"}, {"frequency_cm-1": 175, "symmetry": "Au (∥ b)", "relative_intensity": 0, "raman_active": false, "kinetic_energy": "Gd 54%, O 28%, Ga 18%"}, {"frequency_cm-1": 176, "symmetry": "Bu (⊥ b)", "relative_intensity": 2, "raman_active": false, "kinetic_energy": "Gd 66%, O 20%"}, {"frequency_cm-1": 176, "symmetry": "Ag", "relative_intensity": null, "raman_active": true, "kinetic_energy": "O 36%, Gd 34%, Ga 30%"}, {"frequency_cm-1": 177, "symmetry": "Bg", "relative_intensity": null, "raman_active": true, "kinetic_energy": "Gd 73%"}, {"frequency_cm-1": 185, "symmetry": "Au (∥ b)", "relative_intensity": 0, "raman_active": false, "kinetic_energy": "O 45%, Gd 37%, Ga 19%"}, {"frequency_cm-1": 186, "symmetry": "Bu (⊥ b)", "relative_intensity": 23, "raman_active": false, "kinetic_energy": "Gd 49%, O 27%, Ga 24%"}, {"frequency_cm-1": 188, "symmetry": "Ag", "relative_intensity": null, "raman_active": true, "kinetic_energy": "Gd 70%, O 17%"}, {"frequency_cm-1": 188, "symmetry": "Au (∥ b)", "relative_intensity": 29, "raman_active": false, "kinetic_energy": "Gd 60%, O 24%, Ga 16%"}, {"frequency_cm-1": 190, "symmetry": "Bg", "relative_intensity": null, "raman_active": true, "kinetic_energy": "Ga 45%, Gd 29%, O 26%"}, {"frequency_cm-1": 195, "symmetry": "Bu (⊥ b)", "relative_intensity": 16, "raman_active": false, "kinetic_energy": "O 66%, Ga 18%, Gd 16%"}, {"frequency_cm-1": 197, "symmetry": "Ag", "relative_intensity": null, "raman_active": true, "kinetic_energy": "Gd 48%, O 32%, Ga 21%"}, {"frequency_cm-1": 198, "symmetry": "Bg", "relative_intensity": null, "raman_active": true, "kinetic_energy": "O 61%, Gd 23%, Ga 16%"}, {"frequency_cm-1": 200, "symmetry": "Bu (⊥ b)", "relative_intensity": 13, "raman_active": false, "kinetic_energy": "Ga 44%, O 30%, Gd 27%"}, {"frequency_cm-1": 205, "symmetry": "Bg", "relative_intensity": null, "raman_active": true, "kinetic_energy": "Ga 42%, O 31%, Gd 27%"}, {"frequency_cm-1": 205, "symmetry": "Ag", "relative_intensity": null, "raman_active": true, "kinetic_energy": "O 51%, Gd 30%, Ga 19%"}, {"frequency_cm-1": 214, "symmetry": "Au (∥ b)", "relative_intensity": 2, "raman_active": false, "kinetic_energy": "Ga 40%, O 38%, Gd 22%"}, {"frequency_cm-1": 220, "symmetry": "Bu (⊥ b)", "relative_intensity": 11, "raman_active": false, "kinetic_energy": "Ga 40%, O 37%, Gd 23%"}, {"frequency_cm-1": 220, "symmetry": "Ag", "relative_intensity": null, "raman_active": true, "kinetic_energy": "O 55%, Gd 30%", "motion": "stretches Gd–O"}, {"frequency_cm-1": 221, "symmetry": "Au (∥ b)", "relative_intensity": 28, "raman_active": false, "kinetic_energy": "O 53%, Gd 26%, Ga 21%"}, {"frequency_cm-1": 222, "symmetry": "Bg", "relative_intensity": null, "raman_active": true, "kinetic_energy": "Ga 41%, O 36%, Gd 23%"}, {"frequency_cm-1": 226, "symmetry": "Au (∥ b)", "relative_intensity": 30, "raman_active": false, "kinetic_energy": "O 68%, Ga 16%, Gd 16%", "motion": "bends Ga₂O₇ groups"}, {"frequency_cm-1": 227, "symmetry": "Bu (⊥ b)", "relative_intensity": 3, "raman_active": false, "kinetic_energy": "Ga 63%, O 26%", "motion": "bends Ga₂O₇ groups"}, {"frequency_cm-1": 228, "symmetry": "Ag", "relative_intensity": null, "raman_active": true, "kinetic_energy": "O 34%, Ga 34%, Gd 32%"}, {"frequency_cm-1": 230, "symmetry": "Bg", "relative_intensity": null, "raman_active": true, "kinetic_energy": "O 49%, Ga 40%", "motion": "bends Ga₂O₇ groups"}, {"frequency_cm-1": 234, "symmetry": "Au (∥ b)", "relative_intensity": 0, "raman_active": false, "kinetic_energy": "Ga 52%, O 30%, Gd 18%"}, {"frequency_cm-1": 235, "symmetry": "Bu (⊥ b)", "relative_intensity": 2, "raman_active": false, "kinetic_energy": "O 65%, Ga 23%", "motion": "bends Ga₂O₇ groups"}, {"frequency_cm-1": 243, "symmetry": "Bg", "relative_intensity": null, "raman_active": true, "kinetic_energy": "Ga 45%, O 44%", "motion": "bends Ga₂O₇ groups"}, {"frequency_cm-1": 244, "symmetry": "Au (∥ b)", "relative_intensity": 0, "raman_active": false, "kinetic_energy": "O 75%, Ga 18%", "motion": "bends Ga₂O₇ groups"}, {"frequency_cm-1": 248, "symmetry": "Ag", "relative_intensity": null, "raman_active": true, "kinetic_energy": "O 60%, Gd 23%, Ga 17%"}, {"frequency_cm-1": 261, "symmetry": "Bu (⊥ b)", "relative_intensity": 41, "raman_active": false, "kinetic_energy": "O 76%, Ga 21%", "motion": "bends Ga₂O₇ groups"}, {"frequency_cm-1": 263, "symmetry": "Bg", "relative_intensity": null, "raman_active": true, "kinetic_energy": "O 84%", "motion": "bends Ga₂O₇ groups"}, {"frequency_cm-1": 265, "symmetry": "Au (∥ b)", "relative_intensity": 21, "raman_active": false, "kinetic_energy": "O 87%", "motion": "bends Ga₂O₇ groups"}, {"frequency_cm-1": 268, "symmetry": "Ag", "relative_intensity": null, "raman_active": true, "kinetic_energy": "O 69%, Ga 27%", "motion": "bends Ga₂O₇ groups"}, {"frequency_cm-1": 272, "symmetry": "Bu (⊥ b)", "relative_intensity": 36, "raman_active": false, "kinetic_energy": "O 87%", "motion": "stretches Gd–O"}, {"frequency_cm-1": 272, "symmetry": "Bg", "relative_intensity": null, "raman_active": true, "kinetic_energy": "O 74%, Ga 18%", "motion": "bends Ga₂O₇ groups"}, {"frequency_cm-1": 272, "symmetry": "Ag", "relative_intensity": null, "raman_active": true, "kinetic_energy": "O 82%", "motion": "bends Ga₂O₇ groups"}, {"frequency_cm-1": 277, "symmetry": "Bu (⊥ b)", "relative_intensity": 54, "raman_active": false, "kinetic_energy": "O 75%, Ga 15%", "motion": "bends Ga₂O₇ groups"}, {"frequency_cm-1": 279, "symmetry": "Au (∥ b)", "relative_intensity": 23, "raman_active": false, "kinetic_energy": "O 73%, Ga 15%", "motion": "stretches Gd–O"}, {"frequency_cm-1": 279, "symmetry": "Ag", "relative_intensity": null, "raman_active": true, "kinetic_energy": "O 72%, Ga 24%", "motion": "stretches Gd–O"}, {"frequency_cm-1": 286, "symmetry": "Au (∥ b)", "relative_intensity": 4, "raman_active": false, "kinetic_energy": "O 76%, Ga 17%", "motion": "bends Ga₂O₇ groups"}, {"frequency_cm-1": 287, "symmetry": "Bu (⊥ b)", "relative_intensity": 32, "raman_active": false, "kinetic_energy": "O 88%", "motion": "bends Ga₂O₇ groups"}, {"frequency_cm-1": 289, "symmetry": "Ag", "relative_intensity": null, "raman_active": true, "kinetic_energy": "O 87%", "motion": "stretches Gd–O"}, {"frequency_cm-1": 290, "symmetry": "Au (∥ b)", "relative_intensity": 2, "raman_active": false, "kinetic_energy": "O 78%", "motion": "stretches Gd–O"}, {"frequency_cm-1": 290, "symmetry": "Bg", "relative_intensity": null, "raman_active": true, "kinetic_energy": "O 88%", "motion": "bends Ga₂O₇ groups"}, {"frequency_cm-1": 298, "symmetry": "Bg", "relative_intensity": null, "raman_active": true, "kinetic_energy": "O 84%", "motion": "stretches Gd–O"}, {"frequency_cm-1": 298, "symmetry": "Bu (⊥ b)", "relative_intensity": 100, "raman_active": false, "kinetic_energy": "O 87%", "motion": "stretches Gd–O"}, {"frequency_cm-1": 301, "symmetry": "Bu (⊥ b)", "relative_intensity": 7, "raman_active": false, "kinetic_energy": "O 86%", "motion": "bends Ga₂O₇ groups"}, {"frequency_cm-1": 302, "symmetry": "Ag", "relative_intensity": null, "raman_active": true, "kinetic_energy": "O 86%", "motion": "bends Ga₂O₇ groups"}, {"frequency_cm-1": 304, "symmetry": "Bg", "relative_intensity": null, "raman_active": true, "kinetic_energy": "O 88%", "motion": "bends Ga₂O₇ groups"}, {"frequency_cm-1": 315, "symmetry": "Au (∥ b)", "relative_intensity": 9, "raman_active": false, "kinetic_energy": "O 88%", "motion": "stretches Gd–O"}, {"frequency_cm-1": 322, "symmetry": "Bu (⊥ b)", "relative_intensity": 67, "raman_active": false, "kinetic_energy": "O 92%", "motion": "stretches Gd–O"}, {"frequency_cm-1": 323, "symmetry": "Bg", "relative_intensity": null, "raman_active": true, "kinetic_energy": "O 82%", "motion": "stretches Gd–O"}, {"frequency_cm-1": 332, "symmetry": "Au (∥ b)", "relative_intensity": 4, "raman_active": false, "kinetic_energy": "O 94%", "motion": "stretches Gd–O"}, {"frequency_cm-1": 333, "symmetry": "Ag", "relative_intensity": null, "raman_active": true, "kinetic_energy": "O 93%", "motion": "bends Ga₂O₇ groups"}, {"frequency_cm-1": 333, "symmetry": "Bg", "relative_intensity": null, "raman_active": true, "kinetic_energy": "O 94%", "motion": "stretches Gd–O"}, {"frequency_cm-1": 336, "symmetry": "Ag", "relative_intensity": null, "raman_active": true, "kinetic_energy": "O 90%", "motion": "stretches Gd–O"}, {"frequency_cm-1": 337, "symmetry": "Au (∥ b)", "relative_intensity": 7, "raman_active": false, "kinetic_energy": "O 91%", "motion": "bends Ga₂O₇ groups"}, {"frequency_cm-1": 337, "symmetry": "Bu (⊥ b)", "relative_intensity": 11, "raman_active": false, "kinetic_energy": "O 94%", "motion": "bends Ga₂O₇ groups"}, {"frequency_cm-1": 338, "symmetry": "Bg", "relative_intensity": null, "raman_active": true, "kinetic_energy": "O 98%", "motion": "bends Ga₂O₇ groups"}, {"frequency_cm-1": 339, "symmetry": "Bu (⊥ b)", "relative_intensity": 6, "raman_active": false, "kinetic_energy": "O 84%", "motion": "bends Ga₂O₇ groups"}, {"frequency_cm-1": 345, "symmetry": "Au (∥ b)", "relative_intensity": 29, "raman_active": false, "kinetic_energy": "O 94%", "motion": "stretches Gd–O"}, {"frequency_cm-1": 348, "symmetry": "Ag", "relative_intensity": null, "raman_active": true, "kinetic_energy": "O 91%", "motion": "bends Ga₂O₇ groups"}, {"frequency_cm-1": 349, "symmetry": "Bg", "relative_intensity": null, "raman_active": true, "kinetic_energy": "O 96%", "motion": "bends Ga₂O₇ groups"}, {"frequency_cm-1": 350, "symmetry": "Ag", "relative_intensity": null, "raman_active": true, "kinetic_energy": "O 82%, Ga 16%", "motion": "bends Ga₂O₇ groups"}, {"frequency_cm-1": 352, "symmetry": "Bu (⊥ b)", "relative_intensity": 0, "raman_active": false, "kinetic_energy": "O 95%", "motion": "bends Ga₂O₇ groups"}, {"frequency_cm-1": 354, "symmetry": "Au (∥ b)", "relative_intensity": 9, "raman_active": false, "kinetic_energy": "O 91%", "motion": "bends Ga₂O₇ groups"}, {"frequency_cm-1": 355, "symmetry": "Bu (⊥ b)", "relative_intensity": 0, "raman_active": false, "kinetic_energy": "O 90%", "motion": "bends Ga₂O₇ groups"}, {"frequency_cm-1": 361, "symmetry": "Au (∥ b)", "relative_intensity": 24, "raman_active": false, "kinetic_energy": "O 78%, Ga 21%", "motion": "stretches Gd–O"}, {"frequency_cm-1": 365, "symmetry": "Bg", "relative_intensity": null, "raman_active": true, "kinetic_energy": "O 94%", "motion": "bends Ga₂O₇ groups"}, {"frequency_cm-1": 366, "symmetry": "Ag", "relative_intensity": null, "raman_active": true, "kinetic_energy": "O 95%", "motion": "stretches Gd–O"}, {"frequency_cm-1": 367, "symmetry": "Ag", "relative_intensity": null, "raman_active": true, "kinetic_energy": "O 92%", "motion": "bends Ga₂O₇ groups"}, {"frequency_cm-1": 369, "symmetry": "Bg", "relative_intensity": null, "raman_active": true, "kinetic_energy": "O 87%", "motion": "stretches Gd–O"}, {"frequency_cm-1": 371, "symmetry": "Bu (⊥ b)", "relative_intensity": 32, "raman_active": false, "kinetic_energy": "O 80%, Ga 19%", "motion": "bends Ga₂O₇ groups"}, {"frequency_cm-1": 372, "symmetry": "Au (∥ b)", "relative_intensity": 10, "raman_active": false, "kinetic_energy": "O 91%", "motion": "bends Ga₂O₇ groups"}, {"frequency_cm-1": 374, "symmetry": "Bg", "relative_intensity": null, "raman_active": true, "kinetic_energy": "O 92%", "motion": "stretches Gd–O"}, {"frequency_cm-1": 377, "symmetry": "Ag", "relative_intensity": null, "raman_active": true, "kinetic_energy": "O 88%", "motion": "stretches Gd–O"}, {"frequency_cm-1": 382, "symmetry": "Bu (⊥ b)", "relative_intensity": 24, "raman_active": false, "kinetic_energy": "O 93%", "motion": "stretches Gd–O"}, {"frequency_cm-1": 393, "symmetry": "Au (∥ b)", "relative_intensity": 18, "raman_active": false, "kinetic_energy": "O 95%", "motion": "bends Ga₂O₇ groups"}, {"frequency_cm-1": 395, "symmetry": "Ag", "relative_intensity": null, "raman_active": true, "kinetic_energy": "O 94%", "motion": "bends Ga₂O₇ groups"}, {"frequency_cm-1": 401, "symmetry": "Ag", "relative_intensity": null, "raman_active": true, "kinetic_energy": "O 90%", "motion": "bends Ga₂O₇ groups"}, {"frequency_cm-1": 401, "symmetry": "Au (∥ b)", "relative_intensity": 6, "raman_active": false, "kinetic_energy": "O 88%", "motion": "stretches Gd–O"}, {"frequency_cm-1": 401, "symmetry": "Bg", "relative_intensity": null, "raman_active": true, "kinetic_energy": "O 98%", "motion": "stretches Gd–O"}, {"frequency_cm-1": 401, "symmetry": "Bu (⊥ b)", "relative_intensity": 12, "raman_active": false, "kinetic_energy": "O 89%", "motion": "bends Ga₂O₇ groups"}, {"frequency_cm-1": 411, "symmetry": "Ag", "relative_intensity": null, "raman_active": true, "kinetic_energy": "O 87%", "motion": "stretches Gd–O"}, {"frequency_cm-1": 418, "symmetry": "Bg", "relative_intensity": null, "raman_active": true, "kinetic_energy": "O 90%", "motion": "bends Ga₂O₇ groups"}, {"frequency_cm-1": 436, "symmetry": "Au (∥ b)", "relative_intensity": 4, "raman_active": false, "kinetic_energy": "O 95%", "motion": "stretches Gd–O"}, {"frequency_cm-1": 452, "symmetry": "Bu (⊥ b)", "relative_intensity": 0, "raman_active": false, "kinetic_energy": "O 93%", "motion": "stretches Gd–O"}, {"frequency_cm-1": 462, "symmetry": "Bg", "relative_intensity": null, "raman_active": true, "kinetic_energy": "O 98%", "motion": "stretches Gd–O"}, {"frequency_cm-1": 462, "symmetry": "Au (∥ b)", "relative_intensity": 0, "raman_active": false, "kinetic_energy": "O 95%", "motion": "bends Ga₂O₇ groups"}, {"frequency_cm-1": 469, "symmetry": "Ag", "relative_intensity": null, "raman_active": true, "kinetic_energy": "O 92%", "motion": "stretches Gd–O"}, {"frequency_cm-1": 475, "symmetry": "Bg", "relative_intensity": null, "raman_active": true, "kinetic_energy": "O 95%", "motion": "stretches Gd–O"}, {"frequency_cm-1": 476, "symmetry": "Bu (⊥ b)", "relative_intensity": 10, "raman_active": false, "kinetic_energy": "O 95%", "motion": "stretches Gd–O"}, {"frequency_cm-1": 477, "symmetry": "Ag", "relative_intensity": null, "raman_active": true, "kinetic_energy": "O 95%", "motion": "stretches Gd–O"}, {"frequency_cm-1": 493, "symmetry": "Bu (⊥ b)", "relative_intensity": 12, "raman_active": false, "kinetic_energy": "O 96%", "motion": "stretches Gd–O"}, {"frequency_cm-1": 494, "symmetry": "Bg", "relative_intensity": null, "raman_active": true, "kinetic_energy": "O 92%", "motion": "stretches Gd–O"}, {"frequency_cm-1": 498, "symmetry": "Au (∥ b)", "relative_intensity": 4, "raman_active": false, "kinetic_energy": "O 96%", "motion": "stretches Gd–O"}, {"frequency_cm-1": 508, "symmetry": "Bu (⊥ b)", "relative_intensity": 8, "raman_active": false, "kinetic_energy": "O 96%", "motion": "stretches Gd–O"}, {"frequency_cm-1": 513, "symmetry": "Au (∥ b)", "relative_intensity": 1, "raman_active": false, "kinetic_energy": "O 95%", "motion": "stretches Gd–O"}, {"frequency_cm-1": 520, "symmetry": "Ag", "relative_intensity": null, "raman_active": true, "kinetic_energy": "O 98%", "motion": "stretches Gd–O"}, {"frequency_cm-1": 540, "symmetry": "Bg", "relative_intensity": null, "raman_active": true, "kinetic_energy": "O 97%", "motion": "stretches Gd–O"}, {"frequency_cm-1": 598, "symmetry": "Au (∥ b)", "relative_intensity": 15, "raman_active": false, "kinetic_energy": "O 89%", "motion": "stretches Ga–O antisymmetrically"}, {"frequency_cm-1": 602, "symmetry": "Ag", "relative_intensity": null, "raman_active": true, "kinetic_energy": "O 90%", "motion": "stretches Ga–O antisymmetrically"}, {"frequency_cm-1": 613, "symmetry": "Bu (⊥ b)", "relative_intensity": 43, "raman_active": false, "kinetic_energy": "O 94%", "motion": "stretches Ga–O"}, {"frequency_cm-1": 615, "symmetry": "Bg", "relative_intensity": null, "raman_active": true, "kinetic_energy": "O 93%", "motion": "stretches Ga–O"}, {"frequency_cm-1": 626, "symmetry": "Au (∥ b)", "relative_intensity": 39, "raman_active": false, "kinetic_energy": "O 90%", "motion": "stretches Ga–O antisymmetrically"}, {"frequency_cm-1": 627, "symmetry": "Ag", "relative_intensity": null, "raman_active": true, "kinetic_energy": "O 88%", "motion": "stretches Ga–O antisymmetrically"}, {"frequency_cm-1": 642, "symmetry": "Ag", "relative_intensity": null, "raman_active": true, "kinetic_energy": "O 93%", "motion": "stretches Ga–O"}, {"frequency_cm-1": 647, "symmetry": "Bu (⊥ b)", "relative_intensity": 4, "raman_active": false, "kinetic_energy": "O 92%", "motion": "stretches Ga–O"}, {"frequency_cm-1": 653, "symmetry": "Bg", "relative_intensity": null, "raman_active": true, "kinetic_energy": "O 90%", "motion": "stretches Ga–O antisymmetrically"}, {"frequency_cm-1": 654, "symmetry": "Bu (⊥ b)", "relative_intensity": 26, "raman_active": false, "kinetic_energy": "O 87%", "motion": "stretches Ga–O antisymmetrically"}, {"frequency_cm-1": 655, "symmetry": "Au (∥ b)", "relative_intensity": 34, "raman_active": false, "kinetic_energy": "O 91%", "motion": "stretches Ga–O"}, {"frequency_cm-1": 666, "symmetry": "Bg", "relative_intensity": null, "raman_active": true, "kinetic_energy": "O 85%, Ga 15%", "motion": "stretches Ga–O antisymmetrically"}, {"frequency_cm-1": 677, "symmetry": "Bu (⊥ b)", "relative_intensity": 52, "raman_active": false, "kinetic_energy": "O 88%", "motion": "stretches Ga–O antisymmetrically"}, {"frequency_cm-1": 678, "symmetry": "Ag", "relative_intensity": null, "raman_active": true, "kinetic_energy": "O 89%", "motion": "stretches Ga–O"}, {"frequency_cm-1": 678, "symmetry": "Au (∥ b)", "relative_intensity": 2, "raman_active": false, "kinetic_energy": "O 86%", "motion": "stretches Ga–O antisymmetrically"}, {"frequency_cm-1": 686, "symmetry": "Ag", "relative_intensity": null, "raman_active": true, "kinetic_energy": "O 87%", "motion": "stretches Ga–O antisymmetrically"}, {"frequency_cm-1": 688, "symmetry": "Bg", "relative_intensity": null, "raman_active": true, "kinetic_energy": "O 84%, Ga 16%", "motion": "stretches Ga–O antisymmetrically"}, {"frequency_cm-1": 714, "symmetry": "Au (∥ b)", "relative_intensity": 0, "raman_active": false, "kinetic_energy": "O 96%", "motion": "stretches Ga–O"}, {"frequency_cm-1": 718, "symmetry": "Bg", "relative_intensity": null, "raman_active": true, "kinetic_energy": "O 97%", "motion": "stretches Ga–O symmetrically"}, {"frequency_cm-1": 725, "symmetry": "Bu (⊥ b)", "relative_intensity": 3, "raman_active": false, "kinetic_energy": "O 88%", "motion": "stretches Ga–O antisymmetrically"}, {"frequency_cm-1": 726, "symmetry": "Bg", "relative_intensity": null, "raman_active": true, "kinetic_energy": "O 88%", "motion": "stretches Ga–O antisymmetrically"}, {"frequency_cm-1": 730, "symmetry": "Bu (⊥ b)", "relative_intensity": 2, "raman_active": false, "kinetic_energy": "O 94%", "motion": "stretches Ga–O"}, {"frequency_cm-1": 737, "symmetry": "Ag", "relative_intensity": null, "raman_active": true, "kinetic_energy": "O 96%", "motion": "stretches Ga–O"}, {"frequency_cm-1": 748, "symmetry": "Au (∥ b)", "relative_intensity": 7, "raman_active": false, "kinetic_energy": "O 87%", "motion": "stretches Ga–O antisymmetrically"}, {"frequency_cm-1": 790, "symmetry": "Bu (⊥ b)", "relative_intensity": 5, "raman_active": false, "kinetic_energy": "O 97%", "motion": "stretches Ga–O antisymmetrically"}, {"frequency_cm-1": 792, "symmetry": "Bg", "relative_intensity": null, "raman_active": true, "kinetic_energy": "O 97%", "motion": "stretches Ga–O antisymmetrically"}, {"frequency_cm-1": 792, "symmetry": "Ag", "relative_intensity": null, "raman_active": true, "kinetic_energy": "O 97%", "motion": "stretches Ga–O antisymmetrically"}, {"frequency_cm-1": 794, "symmetry": "Au (∥ b)", "relative_intensity": 0, "raman_active": false, "kinetic_energy": "O 97%", "motion": "stretches Ga–O antisymmetrically"}]}, "ground_state": {"method": "r²SCAN", "program": "dft", "energy_above_hull_meV_per_atom": 27, "magnetic_order": "antiferromagnetic", "kind_of_order_is_decided_in_this_method": false}, "notes_on_the_results": {"notes": ["The field's k-mesh was a little too coarse. So HSE06's response is corrected by half of the change that PBEsol shows from that mesh to a converged one, since HSE06's electronic permittivity changed by about that share in our tests. Uncorrected, the mean electronic permittivity is 3.55. In our tests HSE06's electronic permittivity was 5% below the measured one in MnO, and 7 to 25% below PBEsol+U's in four oxides.", "The Born charges, as means over directions and each element's atoms, are 3.87 for Gd, 2.74 for Ga and −2.33 for O. A line's dipole needn't follow from the mean Born charges, since their principal values run from 2.19 to 3.32 for Ga and from −2.89 to −1.54 for O.", "The remaining notes are on the crystal's structure and ground state.", "The magnetic order is undecided, since the lowest states are too close to rank with confidence."]}, "run_times": {"this_property": ["r²SCAN finite-difference Γ-point phonons with their ground state (60 atoms, 12 k-points, spin-polarised): 13 min on one H100 GPU.", "r²SCAN single point with Berry-phase polarisation, 17 runs (60 atoms, 18 k-points, spin-polarised): 50 to 60 s each on one H100 GPU, summing to 16 min.", "r²SCAN single point with Berry-phase polarisation, 74 runs (60 atoms, 18 k-points, spin-polarised): 7.7 to 25 min each on 16 vCPUs, summing to 15 h.", "HSE06 single point (60 atoms, 4 k-points, spin-polarised): 4.1 min on 16 vCPUs (Intel Xeon).", "HSE06 DFPT permittivity and Born charges with their ground state (60 atoms, 4 k-points, spin-polarised): 66 min on 32 vCPUs (AMD EPYC).", "PBEsol single point (60 atoms, 12 k-points, spin-polarised): 59 s on 4 vCPUs (AMD EPYC 9R45).", "PBEsol single point (60 atoms, 48 k-points, spin-polarised): 82 s on 16 vCPUs (AMD EPYC).", "PBEsol single point with band energies, 2 runs (60 atoms, 48 k-points, spin-polarised): 2.9 min (bands at 5 k-points) and 4.7 min (bands at 54 k-points) on 16 vCPUs.", "PBEsol DFPT permittivity and Born charges with their ground state (60 atoms, 4 k-points, spin-polarised): 9.9 min on 16 vCPUs (AMD EPYC).", "PBEsol DFPT permittivity and Born charges with their ground state (60 atoms, 12 k-points, 48-point k-mesh for the field's response in a reduced basis, spin-polarised): 12 min on one H100 GPU.", "Together these used 279 vCPU-hours and 42 min of an H100."]}}